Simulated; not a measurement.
{"formula": "Sb2Te3", "space_group": "R-3m", "property": "the gap and the moments in a hybrid functional", "method": {"name": "a hybrid functional, starting from the crystal as relaxed in r²SCAN+rVV10", "program": "dft", "settings": {"hybrid": "B3LYP"}, "run_in": "B3LYP", "as_run": ["The DFT code calculated the crystal as relaxed in r²SCAN+rVV10, with no atom moved, in B3LYP, which has 20% exact exchange at every range, with parameters fitted to molecules."], "in_general": "Bands and any moments are made self-consistent in the hybrid from the ground state's magnetic order, with atoms held and without spin–orbit coupling. The less a crystal screens, the more exact exchange it needs. In our tests against 125 nonmagnetic solids' measured gaps, HSE06 was mostly nearer where PBE0 gave under 5 eV, which averaged 0.5 too wide. PBE0 was nearer above. Beyond 6.5 eV both fell short. The DFT code gives the levels and the moments, and our own scripts find the band edges among them.", "caveats": ["Spin–orbit coupling, which is left out, may narrow this gap. In our tests on 257 tellurides, pooled over methods from PBE and r²SCAN to hybrids and G₀W₀, it took 0.2 eV off the gap in the median, and up to 0.6."]}, "notes": ["The DFT code calculated the crystal as relaxed in r²SCAN+rVV10, with no atom moved, in B3LYP, which has 20% exact exchange at every range, with parameters fitted to molecules."], "structure": {"cell": {"a": 4.284, "c": 31}, "sites": [["Sb", "6c", 0, 0, 0.3971], ["Te", "3a", 0, 0, 0], ["Te", "6c", 0, 0, 0.2148]], "relaxed_in": "r²SCAN+rVV10", "starting_structure": "a measured one from the Crystallography Open Database"}, "values": {"band_gap_by_B3LYP_in_eV": 0.8}, "notes_on_the_results": {"notes": ["Band gap (B3LYP): 0.80 eV, direct, at Γ. Spin–orbit coupling, which is left out, may narrow this gap. In our tests on 257 tellurides, pooled over methods from PBE and r²SCAN to hybrids and G₀W₀, it took 0.2 eV off the gap in the median, and up to 0.6. r²SCAN+rVV10's own gap is 0.29 eV, and direct."]}, "run_times": {"this_calculation": ["B3LYP single point (5 atoms, 100 k-points): 18 s on 16 vCPUs (Intel Xeon).", "B3LYP single point with band energies, 2 runs (5 atoms, 100 k-points): 69 s (bands at 8 k-points) and 2.2 min (bands at 3 k-points) on 16 vCPUs.", "Together these used 58 vCPU-minutes."]}}